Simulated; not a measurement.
{"formula": "V2Fe2Co2GeSi", "space_group": "P-4m2", "property": "magnetic ground state among collinear orders", "method": {"name": "r²SCAN", "program": "dft", "known_error": "On metals of V to Ni other than oxides and halides in our tests, it told rightly whether a magnet has a net moment or is an antiferromagnet in 82 of 96, made strong magnets' net moments 14% too large on average, and gave moments to 13 of 22 that have no magnetic order. Its competing phases and elements may have used any of our builds. Put on one zero, their energies agreed within 0.13 meV per atom in nine of ten, but about one magnetic run in fifty ended in another state."}, "notes": ["The moments are spins alone, and a site's is that within a sphere whose radius is about 0.4 of its atom's shortest bond.", "A label such as V2 counts that element's sites, in the structure's order.", "The polarisation is averaged over about 0.1 eV.", "Moments that are too large can reverse the polarisation's sign, as they do in iron.", "r²SCAN puts the magnetic metals Cr, Fe and Co too low in energy beside many of their compounds, so one that has been made can seem unstable, most of all where that element is among its competing phases.", "In our tests r²SCAN made most magnetic metals' net moments too large, a few by over half. A weak moment can be several times too large, and even a large one may not be real."], "caution": "Some of these results are doubtful; see the notes after them.", "values": {"magnetic_order": "ferromagnetic", "kind_of_order_is_decided_in_this_method": true, "net_moment_μB_per_formula_unit": 3.99, "magnetisation_T": 0.51, "site_moments_μB": {"V2": -0.09, "Fe": 1.0, "Co": 1.24}, "spin_polarisation_at_fermi_level_percent": 92, "list_of_orders": [{"order": "parallel spins", "energy_meV_per_magnetic_atom": 0}, {"order": "spins opposed in all of the Co–Fe pairs at 2.78 Å, none at 2.83 Å and none at 2.90 Å (1.3 μB on Fe)", "energy_meV_per_magnetic_atom": 27}, {"order": "spins opposed in none of the Co–Fe pairs at 2.78 Å, none at 2.83 Å and all at 2.90 Å (1.3 μB on Fe)", "energy_meV_per_magnetic_atom": 41}, {"order": "spins opposed in none of the Co–Fe pairs at 2.78 Å, half at 2.83 Å and none at 2.90 Å (1.5 μB on Fe)", "energy_meV_per_magnetic_atom": 79}]}, "structure": {"cell": {"a": 4.001, "c": 5.678}, "sites": [["V", "1a", 0, 0, 0], ["V", "1c", 0.5, 0.5, 0.5], ["Fe", "2g", 0, 0.5, 0.2547], ["Co", "2g", 0, 0.5, 0.7438], ["Ge", "1b", 0.5, 0.5, 0], ["Si", "1d", 0, 0, 0.5]], "relaxed_in": "r²SCAN", "starting_structure": "a calculated one from the Open Quantum Materials Database"}, "ground_state": {"method": "r²SCAN", "program": "dft", "energy_above_hull_meV_per_atom": 88}, "notes_on_the_results": {"notes": ["By their coarse meshes of k-points, the list's energies can be several meV off.", "This is the lowest state found from 18 collinear starts. The list's distances and energies, per Fe or Co atom, are from rougher runs with fewer k-points, on the structure relaxed from parallel spins. With the two compared states relaxed and with the full k-points, the best other state lies 18.7 meV per Fe or Co atom higher. The best other state turns over less often than the simplest orders do, as with two layers up and two down, or unevenly, as with one spin in four. Against parallel spins, the lowest of the simplest lies at +57 meV per Fe or Co atom with the full k-points. The list leaves out further states, from +83 up.", "The best other state, which lay at +27 meV per Fe or Co atom in the rougher runs, has relaxed into a structure that differs from the ground state's by a strain of up to 1.9%. A start with parallel spins that is relaxed from there reaches no clearly lower form.", "It isn't a half-metal: the minority spin has a gap of 0.08 eV, but the Fermi level lies 0.13 eV above it."]}}